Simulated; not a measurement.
{"formula": "Ca3PtZn3", "space_group": "C2/m", "property": "surface energy and work function", "of": {"face": "(1 0 0)", "termination": "Ca, with Zn at 0.22 Å beneath it as cut"}, "method": {"name": "r²SCAN on a slab", "program": "dft", "known_error": "In our r²SCAN tests, work functions were 0.2 eV too low on average and up to 0.7 (37 faces of 16 crystals), and five elements' mean surface energies within 21% of measurement; compounds' are untested."}, "notes": ["The surface stress is rough: in our test on one face of a metal, it went from 0.8 to 1.9 N/m with the mesh and the thickness.", "The cut breaks 21.9 Ca–Zn (3.07 to 3.35 Å), 9.4 Ca–Ca (3.61 to 3.83 Å), 3.1 Ca–Pt (3.13 Å) and 3.1 Zn–Zn (2.60 to 3.31 Å) bonds per nm², for the two new faces together.", "The slab is bare and stoichiometric. A learned potential (PET-OMat) chose its cut and starting positions, from which r²SCAN relaxed it. A reconstruction may have been missed, and no other thickness was tried.", "The values leave out spin–orbit coupling."], "values": {"surface_energy_J_per_m2": 0.77, "work_function_eV": 2.89, "tensile_surface_stress_averaged_over_directions_N_per_m": 0.1, "outer_atoms_move_out_from_slab_middle_A": {"Ca": -0.3}}, "structure": {"cell": {"a": 10.751, "b": 4.238, "c": 15.114, "beta": 106.97}, "sites": [["Ca", "4i", 0.0256, 0, 0.3872], ["Ca", "4i", 0.1113, 0, 0.9216], ["Ca", "4i", 0.2518, 0, 0.2412], ["Pt", "4i", 0.2679, 0, 0.6179], ["Zn", "4i", 0.3393, 0, 0.4648], ["Zn", "4i", 0.4054, 0, 0.9231], ["Zn", "4i", 0.4533, 0, 0.7681]], "relaxed_in": "r²SCAN", "starting_structure": "a calculated one from the Alexandria database", "slab": {"atoms": 28, "thickness_A": 10.3, "surface_cell": {"a": 4.24, "b": 15.11, "gamma": 90.0}}}, "ground_state": {"method": "r²SCAN", "program": "dft", "energy_above_hull_meV_per_atom": 34, "magnetic_order": "none"}, "run_times": {"this_property": ["The learned potential PET-OMat, first guess at the structure, which DFT may not use (14 atoms): 10 s on 4 vCPUs (AMD EPYC).", "The learned potential PET-OMat, screening and relaxations of candidate slabs, 3 runs (at most 112 atoms): from 28 s (1 face) to 4.1 min (15 faces) on 16 vCPUs (AMD EPYC), summing to 5.4 min.", "r²SCAN relaxation in a fixed cell, 3 runs (cell with vacuum, 4 steps): from 32 s (14 atoms, 81 k-points) to 3.2 min (28 atoms, 27 k-points) on 16 vCPUs, summing to 5.1 min.", "r²SCAN single point, 6 runs: from 19 s (14 atoms, 169 k-points, cell with vacuum) to 2.0 min (14 atoms, 845 k-points) on 16 vCPUs, summing to 6.0 min.", "Together these used 4.4 vCPU-hours.", "These runs were for 3 cuts of its faces together."]}}